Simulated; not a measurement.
{"formula": "Ba2La2MgTi3O12", "space_group": "P-3", "property": "band gap", "method": {"name": "HSE06, without phonons or spin–orbit coupling, but for the values that name the coupling", "program": "dft", "known_error": "In our tests on 25 oxides of early transition metals to which it gave 2 to 4 eV, HSE06 missed the measured gap, mostly an edge of absorption, by 0.4 eV on average, and was usually too wide."}, "values": {"band_gap_eV": 3.47, "gap_type": "direct", "valence_top_at": "Γ", "conduction_bottom_at": "Γ", "least_direct_gap_eV": 3.47, "band_gap_with_spin_orbit_eV": 3.44}, "structure": {"cell": {"a": 5.627, "c": 27.26}, "sites": [["Ba", "2c", 0, 0, 0.3728], ["Ba", "2d", "1/3", "2/3", 0.2885], ["Ba", "2d", "1/3", "2/3", 0.5423], ["La", "2c", 0, 0, 0.1228], ["La", "2d", "1/3", "2/3", 0.0408], ["La", "2d", "1/3", "2/3", 0.7948], ["Mg", "1a", 0, 0, 0], ["Mg", "2d", "1/3", "2/3", 0.1638], ["Ti", "1b", 0, 0, 0.5], ["Ti", "2c", 0, 0, 0.2444], ["Ti", "2d", "1/3", "2/3", 0.4152], ["Ti", "2d", "1/3", "2/3", 0.6696], ["Ti", "2d", "1/3", "2/3", 0.9179], ["O", "6g", 0.001, 0.4963, 0.3729], ["O", "6g", 0.0116, 0.4368, 0.8774], ["O", "6g", 0.0955, 0.314, 0.2043], ["O", "6g", 0.1009, 0.7564, 0.9585], ["O", "6g", 0.1551, 0.3421, 0.7126], ["O", "6g", 0.1651, 0.8321, 0.4576]], "relaxed_in": "r²SCAN", "starting_structure": "a calculated one from the Materials Project"}, "ground_state": {"method": "r²SCAN", "program": "dft", "energy_above_hull_meV_per_atom": 9, "band_gap_eV": 2.43, "magnetic_order": "none"}, "notes_on_the_results": {"notes": ["The gap with spin–orbit coupling is HSE06's, less the 0.03 eV that the coupling takes from the gap in r²SCAN on this structure.", "The remaining notes are on the crystal's structure and ground state.", "The crystal's relaxation began in space group P-1 with 60 atoms in the primitive cell, and ended within 0.03 Å of the higher symmetry of space group P-3."]}, "run_times": {"this_property": ["HSE06 single point with band energies (60 atoms, 9 k-points, bands at 7 k-points): 89 s on 32 vCPUs (Intel Xeon).", "r²SCAN+SOC single point with band energies (60 atoms, 16 k-points, with a search for the band edges over many further k-points): 2.8 min on 16 vCPUs (Intel Xeon).", "Together these used 93 vCPU-minutes.", "Of these, the runs added for a study of the band edges with spin–orbit coupling (methods run: r²SCAN+SOC) used 45 vCPU-minutes.", "A calculation may also rest on runs that weren't added for it."]}}